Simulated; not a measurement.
{"formula": "Ba6AuP2N", "space_group": "P2_1/c", "property": "Bader charges", "method": {"name": "r²SCAN+rVV10, with Bader's analysis of the density", "program": "our DFT code", "known_error": "In our tests on over 100 crystals, our DFT code's and VASP's mean charges of an element differed by 0.01 e in the median, and by about 0.3 e at most, in perchlorates, where our DFT code's match a calculation with all the electrons."}, "notes": ["Sites are numbered by element in the order of the structure's list, and are given only where an element's atoms differ by 0.05 e or more.", "A Bader charge is not an oxidation state: in a salt it's usually smaller, and in an alloy it also counts how the atoms share the space.", "Our own script averages the atoms' charges, and gives any maximum of the density on a bond between two like atoms of a non-metal or metalloid to those atoms.", "Electrons between the atoms, as in an electride, count as an atom's unless the density has a maximum there.", "The values leave out spin–orbit coupling."], "caution": "The crystal's structure or ground state is in some doubt; see the notes after the results.", "structure": {"cell": {"a": 7.584, "b": 8.354, "c": 12.709, "beta": 122.48}, "sites": [["Ba", "4e", 0.139, 0.1684, 0.4371], ["Ba", "4e", 0.2704, 0.7078, 0.4206], ["Ba", "4e", 0.4305, 0.0654, 0.2757], ["Au", "2a", 0, 0, 0], ["P", "4e", 0.1876, 0.1006, 0.7378], ["N", "2d", 0.5, 0, 0.5]], "relaxed_in": "r²SCAN+rVV10", "starting_structure": "a calculated one from the Alexandria database"}, "values": {"mean_charges_e": {"Ba": 1.18, "Au": -1.46, "P": -1.89, "N": -1.84}, "charges_of_unlike_sites_e": {"Ba1": 1.23, "Ba2": 1.18, "Ba3": 1.13}, "mean_basin_volumes_Å3": {"Ba": 31.5, "Au": 44.8, "P": 42.8, "N": 20.4}}, "ground_state": {"method": "r²SCAN+rVV10", "program": "our DFT code", "energy_above_hull_meV_per_atom": 79, "magnetic_order": "none"}, "notes_on_the_results": {"notes": ["The remaining notes are on the crystal's structure and ground state.", "The ground state's bands, in r²SCAN+rVV10, touch or overlap only slightly, and that functional can close a real gap."]}, "run_times": {"this_property": ["Our DFT code, r²SCAN+rVV10 single point with Bader charges (20 atoms, 140 k-points): 82 s on 16 vCPUs (Intel Xeon)."]}}